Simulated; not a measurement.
{"formula": "LaAg2In2", "space_group": "I4/mmm", "property": "relaxed structure and formation energy", "method": {"name": "r²SCAN", "program": "dft", "known_error": "On alloys and other crystals with few anions or none in our tests, it missed measured formation enthalpies by 0.05 eV per atom and volumes by 1.5% on average. Its competing phases and elements may have used any of our builds. Put on one zero, their energies agreed within 0.13 meV per atom in nine of ten, but about one magnetic run in fifty ended in another state."}, "notes": ["A learned potential took the relaxation's first steps, and DFT finished it. No distortion of lower symmetry was looked for, except any that an order of spins or orbitals brings, so the crystal may be unstable against one.", "The hull is built from a list of measured and predicted phases of these elements, in the same method. Most of those were relaxed by a learned potential and then loosely by DFT, which in a few left the potential's cell as it was.", "In our tests the cohesive energies of 22 transition metals missed by 0.4 eV per atom on average, and a compound carries its elements' errors in proportion.", "The states at the Fermi level are averaged over about 0.1 eV.", "The formation energy is relative to double hcp La, fcc Ag and tetragonal In.", "Our list of phases has no other structure of this formula, so none was compared."], "values": {"formation_energy_eV_per_atom": -0.379, "energy_above_hull_meV_per_atom": 36, "cohesive_energy_eV_per_atom": 3.27, "band_gap_eV": 0.0, "states_at_fermi_level_per_eV_per_atom": 0.53, "unenhanced_sommerfeld_coefficient_mJ_per_K2_per_mol_of_atoms": 1.24, "density_g_per_cm3": 7.94, "volume_Å3_per_atom": 24.43, "magnetic_order": "none", "dimensions_of_bonding": 3, "is_polar": false, "nearest_neighbours_Å": {"Ag–Ag": 2.66, "Ag–In": 2.81, "La–Ag": 3.45}, "neighbours": {"La": "8 Ag at 3.45 Å and 8 In at 3.77 Å", "Ag": "1 Ag at 2.66 Å, 4 In at 2.81 Å and 4 La at 3.45 Å", "In": "4 Ag at 2.81 Å, 4 In at 3.18 Å and 4 La at 3.77 Å [distorted cuboctahedron]"}, "lowest_mixture_of_other_formulas": [{"formula": "La3Ag4In7", "space_group": "C2/m", "share_of_atoms": 0.7, "formation_energy_eV_per_atom": -0.469, "structure_is_from": "Alexandria"}, {"formula": "LaAg4In", "space_group": "F-43m", "share_of_atoms": 0.3, "formation_energy_eV_per_atom": -0.29, "structure_is_from": "Alexandria"}], "energy_above_that_mixture_meV_per_atom": 36}, "structure": {"cell": {"a": 4.497, "c": 12.08}, "sites": [["La", "2a", 0, 0, 0], ["Ag", "4e", 0, 0, 0.3897], ["In", "4d", 0, 0.5, 0.25]], "relaxed_in": "r²SCAN", "before_relaxation": {"source": "a calculated one from the Alexandria database", "space_group": "I4/mmm", "cell": {"a": 4.463, "c": 12.516}, "sites": [["La", "2a", 0, 0, 0], ["Ag", "4e", 0, 0, 0.3927], ["In", "4d", 0, 0.5, 0.25]]}}, "notes_on_the_results": {"notes": ["No lower state came from starting with parallel or opposed spins."]}, "run_times": {"relaxation_and_ground_state": ["The learned potential PET-MAD, first guess at the structure, which DFT may not use (5 atoms): 11 s on 4 vCPUs (AMD EPYC).", "r²SCAN single point, 9 runs: from 7 s (5 atoms, 256 k-points, light settings) to 20 s (10 atoms, 128 k-points, spin-polarised, light settings) on 4 vCPUs (AMD EPYC), summing to 99 s.", "r²SCAN single point (10 atoms, 144 k-points, spin-polarised, light settings): 10 s on 16 vCPUs (AMD EPYC).", "r²SCAN relaxation (5 atoms, 288 k-points, 8 steps): 19 s on 4 vCPUs (AMD EPYC).", "r²SCAN relaxation (5 atoms, 800 k-points, 5 steps): 9 s on 16 vCPUs (AMD EPYC).", "r²SCAN single point with band energies (5 atoms, 400 k-points, bands at 172 k-points): 16 s on 4 vCPUs (AMD EPYC).", "Together these used 15 vCPU-minutes."]}}